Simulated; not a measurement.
{"formula": "Ba4GeP4", "space_group": "P-43n", "property": "phonon spectrum", "method": {"name": "harmonic phonons by finite displacements in r²SCAN+rVV10", "program": "The DFT code for the forces and phonopy 4.13 for the interpolation, with our own scripts for the force constants and sums", "known_error": "In our tests of r²SCAN on insulators without moments, the highest optical frequency at Γ, without any longitudinal shift, was typically 1.3% from the measured one (91 crystals) and the entropy at 298 K 1.2% (62), with nine in ten within about 6 and 4%, but one soft polar mode was 30% too low."}, "notes": ["The force constants are from frozen waves at 2 distinct wavevectors, on a superlattice that is at least 18 Å across.", "The LO–TO splitting is from Born charges and ε∞ found by perturbation theory with r²SCAN.", "The optical frequencies at Γ are without the shift of the longitudinal modes.", "The sums over the modes are given whether or not the crystal survives to each temperature, and leave out anharmonicity and thermal expansion.", "An instability between the calculated wavevectors could be missed, as could a weak one to a uniform strain.", "The Debye temperature is that of a Debye spectrum with the same mean frequency, and can lie far from the usual one, which rests on the sound waves.", "The dispersion's lines are in the reciprocal axes of the conventional cell, and run from Γ up to the wave that doubles the primitive cell. A point with * is interpolated, which is least sure for the lowest branches, and can make a real mode imaginary. At ζ = 0 the longitudinal modes have their shift for that direction. Only the lowest and the highest modes are listed, and … stands for the rest.", "The remaining notes are on the crystal's structure and ground state.", "The gap in r²SCAN+rVV10 is typically 20 to 30% too narrow, by our tests."], "values": {"has_imaginary_modes": false, "highest_frequency_cm-1": 334, "optical_frequencies_at_gamma_cm-1": [40, 40, 40, 41, 41, 41, 50, 50, 50, 51, 51, 51, 62, 62, 62, 62, 62, 62, 62, 62, 63, 63, 63, 63, 63, 63, 64, 64, 64, 65, 65, 65, 65, 65, 67, 67, 67, 67, 67, 68, 68, 68, 70, 70, 70, 70, 72, 72, 72, 73, 73, 73, 73, 75, 75, 75, 80, 80, 80, 83, 83, 83, 84, 84, 84, 84, 86, 86, 87, 87, 87, 90, 90, 90, 91, 91, 93, 93, 93, 94, 94, 94, 96, 97, 98, 98, 103, 103, 108, 112, 113, 113, 113, 132, 132, 132, 133, 133, 133, 136, 136, 136, 137, 137, 137, 140, 140, 140, 142, 142, 142, 142, 142, 143, 143, 143, 143, 143, 143, 144, 144, 144, 144, 144, 144, 144, 146, 146, 146, 146, 146, 146, 148, 148, 148, 152, 152, 152, 152, 152, 156, 178, 178, 178, 189, 189, 189, 190, 190, 191, 191, 191, 191, 191, 197, 197, 197, 199, 200, 200, 200, 200, 200, 203, 203, 203, 209, 209, 209, 210, 210, 210, 215, 215, 215, 217, 217, 218, 218, 218, 222, 299, 299, 299, 301, 301, 301, 304, 304, 304, 304, 306, 306, 307, 307, 307, 308, 308, 308, 312, 315, 315, 315, 317, 317, 319, 319, 319, 323, 324, 326, 326, 326], "highest_longitudinal_frequency_at_gamma_cm-1": 334, "frequencies_at_zone_boundary_cm-1": {"R": [48, 48, 48, 48, 48, 48, 48, 48, 48, 48, 49, 49, 49, 49, 49, 49, 62, 62, 62, 62, 62, 62, 63, 63, 63, 63, 64, 64, 64, 64, 64, 64, 66, 66, 66, 66, 66, 66, 66, 66, 70, 70, 70, 70, 70, 70, 72, 72, 72, 72, 72, 72, 73, 73, 73, 73, 74, 74, 77, 77, 77, 77, 77, 77, 81, 81, 81, 81, 81, 81, 82, 82, 92, 92, 92, 92, 92, 92, 93, 93, 93, 93, 95, 95, 95, 95, 95, 95, 103, 103, 103, 103, 103, 103, 103, 103, 135, 135, 135, 135, 136, 136, 136, 136, 136, 136, 137, 137, 137, 137, 137, 137, 142, 142, 142, 142, 142, 142, 144, 144, 144, 144, 144, 144, 144, 144, 144, 144, 146, 146, 149, 149, 149, 149, 149, 149, 150, 150, 155, 155, 155, 155, 155, 155, 181, 181, 181, 181, 181, 181, 189, 189, 189, 189, 193, 193, 193, 193, 193, 193, 206, 206, 206, 206, 206, 206, 208, 208, 208, 208, 208, 208, 209, 209, 209, 209, 218, 218, 218, 218, 218, 218, 219, 219, 301, 301, 301, 301, 301, 301, 303, 303, 303, 303, 306, 306, 306, 306, 306, 306, 314, 314, 315, 315, 315, 315, 315, 315, 325, 325, 325, 325, 325, 325, 326, 326]}, "dispersion_cm-1": {"(ζ, 0, 0)": {"ζ = 0": [0, 0, 0, 40, 40, 40, 41, 41, 41, 50, 50, 50, 51, 51, 51, 62, 62, 62, 62, 62, 62, 62, 62, 63, 63, 63, 63, 63, 63, 64, 64, 64, 65, 65, 65, 65, 65, 67, 67, "…", 319, 319, 319, 323, 324, 326, 326, 326, 334], "ζ = 1/4*": [12, 12, 28, 35, 35, 43, 43, 46, 46, 51, 51, 52, 52, 54, 54, 59, 59, 59, 59, 61, 61, 61, 61, "…", 323, 323, 325, 325, 328, 333], "ζ = 1/2*": [24, 24, 25, 25, 46, 46, 51, 51, 53, 53, 54, 54, 55, 55, 56, 56, 56, 56, 57, 57, 57, 57, 60, 60, 61, 61, 63, 63, 63, 63, 65, 65, "…", 318, 318, 322, 322, 323, 323, 324, 324, 331, 331]}, "(ζ, ζ, 0)": {"ζ = 0": [0, 0, 0, 40, 40, 40, 41, 41, 41, 50, 50, 50, 51, 51, 51, 62, 62, 62, 62, 62, 62, 62, 62, 63, 63, 63, 63, 63, 63, 64, 64, 64, 65, 65, 65, 65, 65, 67, 67, "…", 319, 319, 319, 323, 324, 326, 326, 326, 334], "ζ = 1/4*": [18, 24, 36, 36, 38, 41, 42, 46, 49, 50, 52, 53, 54, 54, 56, "…", 323, 324, 326, 328, 332], "ζ = 1/2*": [34, 35, 35, 36, 43, 44, 45, 45, 53, 55, 56, 56, 56, 56, 58, 59, 59, 59, 59, 60, "…", 322, 322, 323, 327, 327, 328, 328]}, "(ζ, ζ, ζ)": {"ζ = 0": [0, 0, 0, 40, 40, 40, 41, 41, 41, 50, 50, 50, 51, 51, 51, 62, 62, 62, 62, 62, 62, 62, 62, 63, 63, 63, 63, 63, 63, 64, 64, 64, 65, 65, 65, 65, 65, 67, 67, "…", 319, 319, 319, 323, 324, 326, 326, 326, 334], "ζ = 1/4*": [27, 27, 40, 40, 41, 43, 44, 45, 45, 52, 53, 53, 54, 54, 57, 58, 58, 58, 58, 59, 59, 60, 60, "…", 322, 323, 326, 326, 327, 331], "ζ = 1/2": [48, 48, 48, 48, 48, 48, 48, 48, 48, 48, 49, 49, 49, 49, 49, 49, 62, 62, 62, 62, 62, 62, 63, 63, 63, 63, 64, 64, 64, 64, 64, 64, 66, 66, 66, 66, 66, 66, 66, 66, 70, 70, 70, 70, 70, 70, 72, 72, 72, 72, 72, 72, 73, 73, 73, 73, 74, 74, 77, 77, 77, 77, 77, 77, 81, 81, 81, 81, 81, 81, 82, 82, 92, 92, 92, 92, 92, 92, "…", 306, 306, 306, 306, 306, 306, 314, 314, 315, 315, 315, 315, 315, 315, 325, 325, 325, 325, 325, 325, 326, 326]}}, "density_of_states": {"bin_width_cm-1": 20, "percent_of_modes": [0, 2, 8, 20, 12, 3, 7, 15, 1, 7, 10, 1, 0, 0, 1, 10, 4]}, "mean_frequency_cm-1": 148, "mean_frequency_by_element_cm-1": {"Ba": 81, "Ge": 186, "P": 205}, "debye_temperature_of_the_mean_frequency_K": 283, "widest_gap_cm-1": 75, "branch_groups": [{"branches": 96, "range_cm-1": [0, 115], "kinetic_energy_percent": {"Ba": 90}}, {"branches": 48, "range_cm-1": [132, 166], "kinetic_energy_percent": {"P": 63, "Ge": 19, "Ba": 17}}, {"branches": 40, "range_cm-1": [178, 224], "kinetic_energy_percent": {"P": 87, "Ge": 11}}, {"branches": 32, "range_cm-1": [299, 334], "kinetic_energy_percent": {"P": 80, "Ge": 20}}], "zero_point_energy_meV_per_atom": 27.5, "vibrational_free_energy_meV_per_atom": {"50 K": 27, "100 K": 21, "200 K": -2, "298 K": -37, "600 K": -186, "1000 K": -444}, "vibrational_entropy_J_per_K_mol_atoms": {"50 K": 5.8, "100 K": 15.2, "200 K": 29.1, "298 K": 38.3, "600 K": 55.2, "1000 K": 67.9}, "isochoric_heat_capacity_J_per_K_mol_atoms": {"50 K": 9.9, "100 K": 17.3, "200 K": 22.3, "298 K": 23.6, "600 K": 24.6, "1000 K": 24.8}, "isochoric_specific_heat_at_298_K_J_per_g_K": 0.285, "mean_on_site_force_constant_N_per_m": {"Ba": 61, "Ge": 179, "P": 86}, "rms_displacement_along_one_axis_at_298_K_Å": {"Ba": 0.109, "Ge": 0.091, "P": 0.108}, "rms_displacement_along_one_axis_at_0_K_Å": {"Ba": 0.041, "Ge": 0.041, "P": 0.056}}, "structure": {"cell": {"a": 13.096}, "sites": [["Ba", "8e", 0.1451, 0.1451, 0.1451], ["Ba", "24i", 0.0949, 0.3549, 0.8675], ["Ge", "2a", 0, 0, 0], ["Ge", "6c", 0.25, 0.5, 0], ["P", "8e", 0.3956, 0.3956, 0.3956], ["P", "24i", 0.1035, 0.3489, 0.6119]], "relaxed_in": "r²SCAN+rVV10", "starting_structure": "a calculated one from the Materials Project"}, "ground_state": {"method": "r²SCAN+rVV10", "program": "dft", "energy_above_hull_meV_per_atom": 0, "magnetic_order": "none"}, "notes_on_the_results": {"notes": ["The zone's boundary is listed only where a wave doubles the cell. The softest mode there has 83% of its kinetic energy on Ba."]}, "run_times": {"this_property": ["r²SCAN+rVV10 single point, 30 runs: from 30 s (72 atoms, 16 k-points) to 7.5 min (144 atoms, 2×2×2 k-mesh) on 16 vCPUs, summing to 67 min.", "r²SCAN DFPT permittivity and Born charges with their ground state (72 atoms, 3×3×3 k-mesh, further k-points of its own for the field's response): 2.0 min on 16 vCPUs (AMD EPYC).", "phonopy, phonon spectrum and thermal properties from given force constants (72 atoms): 11 s on 4 vCPUs (AMD EPYC).", "phonopy, phonon density of states from given force constants (72 atoms): 3 s on 4 vCPUs (AMD EPYC).", "phonopy, phonon dispersion from given force constants (72 atoms): 4 s on 4 vCPUs (AMD EPYC).", "Together these used 19 vCPU-hours."]}}